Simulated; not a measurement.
{"formula": "Hf4AlC2S", "space_group": "P-6m2", "property": "orbital make-up of the electronic states", "method": {"name": "r²SCAN, with Löwdin's projections of the states", "program": "our DFT code", "known_error": "In our tests on 61 crystals, our DFT code and VASP agreed within 0.05 eV on a centre and 1 point on a share nine times in ten, but another choice of orbitals often changes a share by 10 to 60% of itself, and typically moves a centre by 0.1 eV, or by 0.3 for an early metal's d and 0.7 for a metal's p."}, "notes": ["Our DFT code projects the states on free atoms' orbitals, made orthogonal by Löwdin's method, and our own script averages over energy, so counts and shares are approximate.", "A shell's centre is the mean energy of the middle 80% of its filled states, over all its element's atoms, and its marks are the means around their 10% and 90% points. Its count includes its share of the bonds, so a formally empty shell has one too.", "Energies are from the Fermi level, and states are counted down to −17 eV. A shell may have gaps between its marks, so its centre is a mean and needn't be a level. Weight in a distant band can pull a mark far out, and the centre too.", "Densities of states are of both spins, and are converged to about 5%, except beside narrow peaks and in dips. Those at the Fermi level are averaged over about 0.1 eV, so beside a steep edge they take in its tail.", "The rest of the states lies in shells that aren't named, such as most elements' outer s, or in no orbital, as between the atoms. Most metals' empty p shells aren't projected on, so their neighbours' counts and shares take in part of that weight.", "These states are calculated without spin–orbit coupling, which would split Hf 5d."], "structure": {"cell": {"a": 3.323, "c": 13.15}, "sites": [["Hf", "2g", 0, 0, 0.3616], ["Hf", "2h", "1/3", "2/3", 0.1753], ["Al", "1a", 0, 0, 0], ["C", "2i", "2/3", "1/3", 0.2697], ["S", "1d", "1/3", "2/3", 0.5]], "relaxed_in": "r²SCAN", "starting_structure": "a calculated one from the Open Quantum Materials Database"}, "values": {"filled_shells": {"Hf 5d": {"electrons_per_atom": 2.9, "centre_eV": -3.37, "lower_mark_eV": null, "upper_mark_eV": -0.6}, "Al 3p": {"electrons_per_atom": 2.2, "centre_eV": -2.22, "lower_mark_eV": -5.9, "upper_mark_eV": -0.8}, "C 2p": {"electrons_per_atom": 3.3, "centre_eV": -3.73, "lower_mark_eV": -5.4, "upper_mark_eV": -2.7}, "S 3p": {"electrons_per_atom": 4.6, "centre_eV": -5.48, "lower_mark_eV": -7.3, "upper_mark_eV": -3.2}}, "states_at_the_fermi_level_per_eV_per_atom": 0.19, "mean_states_per_eV_per_atom_in_ranges_from_the_fermi_level": {"−1.5 to 0 eV": 0.38, "−0.3 to 0 eV": 0.24, "0 to 0.3 eV": 0.18, "0 to 1.5 eV": 0.29}, "shares_at_the_fermi_level_percent": {"Hf 5d": 82, "Al 3p": 7, "C 2p": 3, "S 3p": 1, "the rest": 7}, "states_at_the_fermi_level_per_eV_per_atom_of_its_element": {"Hf 5d": 0.32, "Al 3p": 0.11, "C 2p": 0.022, "S 3p": 0.019}}, "ground_state": {"method": "r²SCAN", "program": "our DFT code", "energy_above_hull_meV_per_atom": 11, "magnetic_order": "none"}, "notes_on_the_results": {"notes": ["Part of Hf 5d lies far down, among the s bands, which pull its lower mark down to −9.3 eV, so that isn't given as a value.", "Within 1.5 eV of the Fermi level the density of states, per eV and atom and averaged over about 0.1 eV, is highest (0.75) at the lower end of that range. Within 1.5 eV of the Fermi level it is lowest (0.17) at +0.25 eV."]}, "run_times": {"this_property": ["Our DFT code, r²SCAN single point with density of states (8 atoms, 432 k-points, 2,645-point k-mesh for the density of states): 75 s on 4 vCPUs (AMD EPYC)."]}}